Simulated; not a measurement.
{"formula": "NaGd(SO4)2·H2O", "space_group": "P3_221", "property": "electronic permittivity and Born charges", "method": {"name": "HSE06 perturbation theory, with the ions held, on the structure from r²SCAN, in its magnetic order", "program": "dft", "known_error": "In our tests of HSE06 on 15 magnetic insulators, beside four in which it gave no value or didn't finish, the electronic permittivity was typically 6% from the measured one, and no crystal's mean error was much over 10%, except in two compounds of Eu, whose values were 20 and 51% too high, but no tested crystal was molecular or hydrogen-bonded."}, "notes": ["The indices and the reflectance, at normal incidence, hold well below the gap and above the vibrations, and the polarisability is by Clausius and Mossotti's relation. A single permittivity is a mean over directions, and the single index and the reflectance follow from the mean electronic permittivity. The principal indices are listed lowest first, and the birefringence is their spread.", "Tensors have x along a and y in the plane of a and b, and a Born tensor is that of the atom at its site's listed position, with a row for each direction of the field. An element's sites are numbered in the structure's order.", "The remaining notes are on the crystal's structure and ground state.", "The gap in r²SCAN is typically 20 to 30% too narrow, by our tests.", "r²SCAN can choose the wrong magnetic order, or give one to a crystal that really has none."], "caution": "Some of these results are doubtful; see the notes after them.", "values": {"electronic_permittivity": 2.5, "refractive_index": 1.58, "principal_refractive_indices": [1.566, 1.566, 1.616], "birefringence": 0.05, "reflectance_below_the_gap": 0.051, "electronic_polarisability_Å3_per_formula_unit": 13.9, "electronic_permittivity_tensor": [[2.45, 0, 0], [0, 2.45, 0], [0, 0, 2.61]], "born_charges_e": [{"site": "Na", "mean": 1.19, "tensor": [[1.02, 0, 0], [0, 1.32, -0.01], [0, 0.04, 1.23]]}, {"site": "Gd", "mean": 3.97, "tensor": [[3.51, 0, 0], [0, 4.1, -0.01], [0, 0.18, 4.29]]}, {"site": "H", "mean": 0.49, "tensor": [[0.69, 0.04, -0.13], [0.1, 0.36, -0.04], [-0.13, -0.01, 0.43]]}, {"site": "S", "mean": 3.58, "tensor": [[4.03, -0.15, 0.1], [0.04, 2.74, -0.18], [-0.1, -0.06, 3.97]]}, {"site": "O1", "mean": -0.96, "tensor": [[-1.23, 0, 0], [0, -0.92, 0.06], [0, 0.04, -0.74]]}, {"site": "O2", "mean": -1.61, "tensor": [[-1.02, -0.58, -0.27], [-0.52, -2.21, -0.77], [-0.24, -0.75, -1.59]]}, {"site": "O3", "mean": -1.49, "tensor": [[-1.53, 0.12, 0.36], [0.1, -1.0, -0.05], [0.37, -0.04, -1.93]]}, {"site": "O4", "mean": -1.43, "tensor": [[-1.02, -0.15, -0.07], [-0.15, -1.39, -0.3], [-0.04, -0.32, -1.88]]}, {"site": "O5", "mean": -1.64, "tensor": [[-2.54, -0.01, 0.71], [-0.09, -1.0, 0], [0.79, -0.02, -1.39]]}]}, "structure": {"cell": {"a": 6.894, "c": 12.746}, "sites": [["Na", "3a", 0.4731, 0, "2/3"], ["Gd", "3b", 0.4364, 0, "1/6"], ["H", "6c", 0.0464, 0.9511, 0.459], ["S", "6c", 0.0135, 0.4563, 0.5915], ["O", "3b", 0.0852, 0, "1/6"], ["O", "6c", 0.1253, 0.6203, 0.1506], ["O", "6c", 0.1274, 0.3865, 0.0073], ["O", "6c", 0.1332, 0.6467, 0.6646], ["O", "6c", 0.1703, 0.4125, 0.5309]], "relaxed_in": "r²SCAN", "starting_structure": "a measured one from the Crystallography Open Database"}, "ground_state": {"method": "r²SCAN", "program": "dft", "energy_above_hull_meV_per_atom": 0, "magnetic_order": "ferromagnetic", "kind_of_order_is_decided_in_this_method": false}, "notes_on_the_results": {"notes": ["The structure's stability wasn't tested in HSE06. In r²SCAN a vibration at Γ is imaginary, at 151i cm⁻¹.", "The remaining notes are on the crystal's structure and ground state.", "The magnetic order is undecided, since the lowest states are too close to rank with confidence."]}, "run_times": {"this_property": ["HSE06 single point (45 atoms, 9 k-points, spin-polarised): 68 s on 16 vCPUs (AMD EPYC).", "HSE06 DFPT permittivity and Born charges with their ground state (45 atoms, 9 k-points, further k-points of its own for the field's response, spin-polarised): 5.2 min on 32 vCPUs (AMD EPYC).", "Together these used 3.1 vCPU-hours."]}}